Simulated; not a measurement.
{"formula": "Y3Zn9Ga2", "space_group": "Immm", "property": "plasma frequency and Fermi velocity", "method": {"name": "r²SCAN", "program": "The DFT code and BoltzTraP2 26.3.1", "known_error": "In our tests on 28 metals, its plasma frequencies missed the measured ones by 13% in the median and were mostly too high, most of all in the magnets Fe and FeSn, at 1.7 and 2.6 times the measured."}, "notes": ["BoltzTraP2 interpolated the bands from 1031 irreducible k-points. The sums over the Fermi surface are at 300 K, without spin–orbit coupling. The plasma frequency is Drude's, unscreened. All electrons are taken to have one mean free path λ, which isn't calculated. Correlations that make electrons heavier are left out."], "values": {"plasma_frequency_eV": 4.12, "rms_fermi_velocity_1e5_m_per_s": 5.4, "resistivity_times_mean_free_path_1e-16_ohm_m2": 16.7, "lowest_plasma_frequency_eV": 3.47, "highest_plasma_frequency_eV": 4.67, "resistivity_times_mean_free_path_along_best_axis_1e-16_ohm_m2": 13.5, "resistivity_times_mean_free_path_along_worst_axis_1e-16_ohm_m2": 22.9}, "structure": {"cell": {"a": 4.218, "b": 9.444, "c": 12.432}, "sites": [["Y", "2a", 0, 0, 0], ["Y", "4i", 0, 0, 0.3051], ["Zn", "2d", 0.5, 0, 0.5], ["Zn", "8l", 0, 0.2763, 0.141], ["Zn", "8l", 0, 0.3678, 0.3388], ["Ga", "4h", 0, 0.205, 0.5]], "relaxed_in": "r²SCAN", "starting_structure": "a calculated one from the Alexandria database"}, "ground_state": {"method": "r²SCAN", "program": "dft", "energy_above_hull_meV_per_atom": 50, "magnetic_order": "none"}, "notes_on_the_results": {"notes": ["The plasma frequency is 4.67 eV along a, 4.13 along b and 3.47 along c, with a root mean square of 4.12. On their own k-mesh, these sums have 0.39 states per eV and atom at the Fermi level.", "The resistivity times λ is 13.5 × 10⁻¹⁶ Ω m² along a, 16.2 along b and 22.9 along c, with a harmonic mean of 16.7."]}, "run_times": {"this_property": ["r²SCAN single point with band energies, 7 runs (14 atoms, 288 k-points): from 12 s (bands at 54 k-points) to 61 s (bands at 1,031 k-points) on 16 vCPUs (AMD EPYC), summing to 3.5 min.", "BoltzTraP2, band interpolation and Boltzmann transport, 4 runs (14 atoms, 8 bands): from 4 s (154 irreducible k-points) to 11 s (1,031 irreducible k-points) on 4 vCPUs (AMD EPYC), summing to 28 s.", "Together these used 59 vCPU-minutes."]}}